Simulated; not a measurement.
{"formula": "La3MgAl2O9", "space_group": "P-3m1", "property": "orbital make-up of the electronic states", "method": {"name": "r²SCAN, with Löwdin's projections of the states", "program": "our DFT code", "known_error": "In our tests on 61 crystals, our DFT code and VASP agreed within 0.05 eV on a centre and 1 point on a share nine times in ten, but another choice of orbitals often changes a share by 10 to 60% of itself, and typically moves a centre by 0.1 eV, or by 0.3 for an early metal's d and 0.7 for a metal's p."}, "notes": ["Our DFT code projects the states on free atoms' orbitals, made orthogonal by Löwdin's method, and our own script averages over energy, so counts and shares are approximate.", "A shell's centre is the mean energy of the middle 80% of its filled states, over all its element's atoms, and its marks are the means around their 10% and 90% points. Its count includes its share of the bonds, so a formally empty shell has one too.", "What a shell has below the lowest energy that is counted, as in the 2s bands of N, O and F, is left out, so its count can be short.", "Energies are from the Fermi level, and states are counted down to −12 eV. A shell may have gaps between its marks, so its centre is a mean and needn't be a level. Weight in a distant band can pull a mark far out, and the centre too.", "Densities of states are of both spins, and are converged to about 5%, except beside narrow peaks and in dips. Those at the Fermi level are averaged over about 0.1 eV, so beside a steep edge they take in its tail.", "The rest of the states lies in shells that aren't named, such as most elements' outer s, or in no orbital, as between the atoms. Most metals' empty p shells aren't projected on, so their neighbours' counts and shares take in part of that weight.", "The d shell of La is wide enough to take in part of the neighbours' states, so its weight in the filled states and at the Fermi level can be too high.", "The f shell of La is empty in the free atom, so its count is mixed in from other states, and its weight in the filled states and at the Fermi level depends much on the projection.", "The remaining notes are on the crystal's structure and ground state.", "r²SCAN can give a metal moments that are too large, or that the real one lacks, and can choose the wrong order."], "caution": "The crystal's structure or ground state is in some doubt; see the notes after the results.", "structure": {"cell": {"a": 5.402, "c": 6.667}, "sites": [["La", "1a", 0, 0, 0], ["La", "2d", "1/3", "2/3", 0.3381], ["Mg", "1b", 0, 0, 0.5], ["Al", "2d", "1/3", "2/3", 0.8389], ["O", "3e", 0.5, 0, 0], ["O", "6i", 0.1722, 0.8278, 0.6748]], "relaxed_in": "r²SCAN", "starting_structure": "a calculated one from the Alexandria database"}, "values": {"filled_shells": {"La 5d": {"electrons_per_atom": 1.1, "centre_eV": -2.51, "lower_mark_eV": -4.3, "upper_mark_eV": -0.9}, "La 4f": {"electrons_per_atom": 0.2, "centre_eV": -1.54, "lower_mark_eV": -3.7, "upper_mark_eV": -0.4}, "Al 3p": {"electrons_per_atom": 0.6, "centre_eV": -3.67, "lower_mark_eV": -5.1, "upper_mark_eV": -1.8}, "O 2p": {"electrons_per_atom": 5.0, "centre_eV": -2.03, "lower_mark_eV": -4.3, "upper_mark_eV": -0.4}}, "states_at_the_fermi_level_per_eV_per_atom": 0.42, "mean_states_per_eV_per_atom_in_ranges_from_the_fermi_level": {"−1.5 to 0 eV": 0.84, "−0.3 to 0 eV": 0.7, "0 to 0.3 eV": 0.22, "0 to 1.5 eV": 0.044}, "shares_at_the_fermi_level_percent": {"O 2p": 94, "La 5d": 2, "La 4f": 2, "the rest": 2}, "states_at_the_fermi_level_per_eV_per_atom_of_its_element": {"La 5d": 0.043, "La 4f": 0.035, "Al 3p": 0.006, "O 2p": 0.66}}, "ground_state": {"method": "r²SCAN", "program": "our DFT code", "energy_above_hull_meV_per_atom": 77, "magnetic_order": "ferromagnetic", "kind_of_order_is_decided_in_this_method": false}, "notes_on_the_results": {"notes": ["Within 1.5 eV of the Fermi level the density of states, per eV and atom and averaged over about 0.1 eV, is highest (0.94) at −0.45 eV. Within 1.5 eV of the Fermi level it is lowest (0.000) at the upper end of that range.", "The remaining notes are on the crystal's structure and ground state.", "The magnetic order is undecided, since a rougher run with opposed spins, which are slight within the atomic spheres, ended near or below parallel spins and wasn't followed up.", "The ground state's Fermi level lies about 0.2 eV below a gap of about 3.7 eV, with 1 hole between them for every 15 atoms. The crystal's carriers and moments are those of holes in its anions' p bands. A functional without exact exchange spreads such holes too far, and so can a hybrid on the same symmetric structure. A real crystal would probably trap them, on single anions or in bonds between two, and not be a magnetic metal."]}, "run_times": {"this_property": ["Our DFT code, r²SCAN single point with density of states (15 atoms, 384 k-points, 1,960-point k-mesh for the density of states, spin-polarised): 48 s on 16 vCPUs (Intel Xeon)."]}}